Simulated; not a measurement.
{"formula": "FeHCl4", "space_group": "P2_1/m", "property": "orbital make-up of the electronic states", "method": {"name": "r²SCAN+U+rVV10 (U = 2.5 eV on Fe), with Löwdin's projections of the states", "program": "our DFT code", "known_error": "In our tests on eleven compounds of Cr to Ni, VASP's U, which acts on other orbitals than our DFT code's, gave the d states 1 to 9 points more of the valence edge, in one made the lowest empty state another band's, and moved the d states' centre up by up to 0.4 eV and the anion's p down by up to 0.6 in the five where those were compared, while another choice of orbitals often changes a share by 10 to 60% of itself."}, "notes": ["Our DFT code projects the states on free atoms' orbitals, made orthogonal by Löwdin's method, and our own script averages over energy, so counts and shares are approximate.", "A shell's centre is the mean energy of the middle 80% of its filled states, over all its element's atoms, and its marks are the means around their 10% and 90% points. Its count includes its share of the bonds, so a formally empty shell has one too.", "Energies are from the valence-band top, and states are counted down to −12 eV, or −17 for Cl 3p. A shell may have gaps between its marks, so its centre is a mean and needn't be a level. Weight in a distant band can pull a mark far out, and the centre too.", "The U lowers the filled states of the shell that it acts on and raises the empty ones, so these figures depend on its size.", "The shares of the highest filled and the lowest empty state are means over any states that are degenerate with them. Those within 0.3 eV can differ, since a flatter band nearby can outweigh that state.", "The rest of the states lies in shells that aren't named, such as most elements' outer s, or in no orbital, as between the atoms. Most metals' empty p shells aren't projected on, so their neighbours' counts and shares take in part of that weight.", "The remaining notes are on the crystal's structure and ground state.", "In our tests on five chlorides and bromides, the gap in r²SCAN with a U was up to 1.5 eV too narrow.", "r²SCAN+U+rVV10 can choose the wrong magnetic order, or give one to a crystal that really has none."], "caution": "The crystal's structure or ground state is in some doubt; see the notes after the results.", "values": {"filled_shells": {"Fe 3d": {"electrons_per_atom": 5.9, "centre_eV": -5.31, "lower_mark_eV": -6.2, "upper_mark_eV": -1.4}, "H 1s": {"electrons_per_atom": 0.4, "centre_eV": -4.34, "lower_mark_eV": -4.7, "upper_mark_eV": -3.8}, "Cl 3p": {"electrons_per_atom": 5.4, "centre_eV": -1.5, "lower_mark_eV": -3.9, "upper_mark_eV": -0.2}}, "shares_within_0.3_eV_of_the_valence_band_top_percent": {"Cl 3p": 96, "Fe 3d": 3, "the rest": 1}, "shares_within_0.3_eV_of_the_conduction_band_bottom_percent": {"Fe 3d": 81, "Cl 3p": 17, "the rest": 2}, "shares_of_the_highest_filled_state_percent": {"Cl 3p": 95, "Fe 3d": 4, "the rest": 1}, "shares_of_the_lowest_empty_state_percent": {"Fe 3d": 87, "Cl 3p": 9, "the rest": 3}}, "structure": {"cell": {"a": 3.697, "b": 9.493, "c": 8.747, "beta": 100.32}, "sites": [["Fe", "2e", -0.0268, 0.25, 0.4329], ["H", "2e", 0.0151, 0.25, 1.043], ["Cl", "2e", 0.2564, 0.25, 0.9536], ["Cl", "2e", 0.5411, 0.25, 0.5927], ["Cl", "4f", -0.0843, 0.064, 0.2911]], "relaxed_in": "r²SCAN+U+rVV10 (U = 2.5 eV on Fe)", "starting_structure": "a calculated one from the Alexandria database"}, "ground_state": {"method": "r²SCAN+U+rVV10", "program": "our DFT code", "energy_above_hull_meV_per_atom": 83, "magnetic_order": "antiferromagnetic"}, "notes_on_the_results": {"notes": ["The remaining notes are on the crystal's structure and ground state.", "The crystal's relaxation moved far from the starting structure."]}, "run_times": {"this_property": ["Our DFT code, r²SCAN+U+rVV10 single point with density of states (24 atoms, 36 k-points, 336-point k-mesh for the density of states, spin-polarised): 2.0 min on 16 vCPUs (Intel Xeon)."]}}